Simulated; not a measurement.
{"formula": "YHfSbO6", "space_group": "P-31c", "property": "refractive index and optical absorption", "method": {"name": "r²SCAN by independent particles, moved to HSE06's gap, without excitons, local fields, phonons or spin–orbit coupling", "program": "dft", "known_error": "In our tests on 54 crystals with direct gaps over 1.2 eV, it missed the refractive index measured below the gap by 3% on average, while Abbe numbers were about a quarter too high, and absorption near the edge was often only half the measured."}, "notes": ["If p, d or f levels of Sb form a band edge, spin–orbit coupling mixes them, which can brighten a weak or forbidden transition, though not one that parity forbids, and can shrink the spread between polarisations.", "The remaining notes are on the crystal's structure and ground state.", "The gap in r²SCAN is typically 20 to 30% too narrow, by our tests."], "structure": {"cell": {"a": 5.339, "c": 9.635}, "sites": [["Y", "2b", 0, 0, 0], ["Hf", "2c", "1/3", "2/3", 0.25], ["Sb", "2d", "2/3", "1/3", 0.25], ["O", "12i", 0.0139, 0.3627, 0.6369]], "relaxed_in": "r²SCAN", "starting_structure": "a calculated one from the Alexandria database"}, "values": {"refractive_index_at_long_wavelengths": 1.91, "electronic_permittivity": 3.63, "refractive_index_at_589_nm": 1.93, "refractive_index_at_589_nm_by_polarisation": {"across c": 1.96, "along c": 1.87}, "birefringence_at_long_wavelengths": 0.085, "birefringence_at_589_nm": 0.091, "abbe_number": 46, "onset_of_direct_absorption_at_1_per_μm_eV": 5.73, "onset_above_band_gap_eV": 0.24, "onset_of_direct_absorption_at_10_per_μm_eV": 6.08, "direct_absorption_at_589_nm_per_μm": 0, "efficiency_of_an_ideal_solar_cell_0.5_μm_thick_by_direct_absorption_percent": 0.0}, "ground_state": {"method": "r²SCAN", "program": "dft", "energy_above_hull_meV_per_atom": 72, "magnetic_order": "none"}, "notes_on_the_results": {"notes": ["Every transition is moved up by 1.11 eV, which makes the least direct gap 5.50 eV, as in HSE06. That is also its band gap, to within 0.02 eV.", "The transition across r²SCAN's least direct gap, at Γ, is forbidden or nearly so: its Kane energy 2|p|²/m is under 0.01 eV. The first transition at that point whose mean Kane energy is 1 eV or more lies 0.53 eV higher.", "Some polarisation reaches 1 per μm at 5.58 eV, and at 5.85 eV all of them do, a spread of 0.27 eV. By axis, it is first reached at 5.85 eV across c and 5.58 eV along c.", "Up to 12 eV, the mean ε₂, smoothed by 0.1 eV, has peaks of 2.5 at 6.8 eV, 4.8 at 8.5 eV and 6.2 at 10.5 eV.", "The onsets share the error of HSE06's gap. In our tests on crystals other than halides to which it gave 4 to 6 eV, HSE06 missed 14 measured band gaps by 0.4 eV on average, nearly always too narrow, and 28 edges of absorption by as much, either way."]}, "run_times": {"this_property": ["HSE06 single point with band energies (18 atoms, 32 k-points, bands at 2 k-points): 28 s on 16 vCPUs (AMD EPYC).", "r²SCAN single point with independent-particle optics (18 atoms, 75 k-points, 161 bands, k·p interpolation between the k-points): 75 s on 4 vCPUs (AMD EPYC).", "r²SCAN single point with independent-particle optics (18 atoms, 75 k-points, 1 k-point for the optics, 51 empty bands): 16 s on 4 vCPUs (AMD EPYC).", "Together these used 14 vCPU-minutes."]}}